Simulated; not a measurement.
{"formula": "Ca4Al6WO16", "space_group": "I-43m", "property": "relaxed structure and ground state", "method": {"name": "vdW-DF3-opt2", "program": "VASP 6.6.1", "in_general": "The crystal is relaxed with density functional theory in VASP, a plane-wave PAW code, using vdW-DF3-opt2, a nonlocal van der Waals functional, with spin. DFT starts from a learned potential's guess (PET-MAD or PET-OMat) where that lies near the starting structure, and from the starting structure too where the guess goes far. A few collinear magnetic orders are tried wherever a moment survives, and the relaxation keeps the starting symmetry unless such an order lowers it. All this is at 0 K, for perfectly ordered crystals, without zero-point energy, spin–orbit coupling or a Hubbard U. VASP gives the energies, forces and stresses, and our own optimiser moves the atoms and the cell, with the stress corrected for the finite cutoff."}, "structure": {"cell": {"a": 9.381}, "sites": [["Ca", "8c", 0.2504, 0.2504, 0.2504], ["Al", "12d", 0.25, 0.5, 0], ["W", "2a", 0, 0, 0], ["O", "8c", 0.11, 0.11, 0.11], ["O", "24g", 0.1532, 0.1532, 0.5466]], "relaxed_in": "vdW-DF3-opt2", "starting_structure": "a calculated one from the Materials Project", "before_relaxation": {"space_group": "I-43m", "cell": {"a": 9.46}, "sites": [["Ca", "8c", 0.249, 0.249, 0.249], ["Al", "12d", 0.25, 0.5, 0], ["W", "2a", 0, 0, 0], ["O", "8c", 0.1104, 0.1104, 0.1104], ["O", "24g", 0.1534, 0.1534, 0.5437]]}}, "values": {"volume_Å3_per_atom": 15.29, "density_g_per_cm3": 3.07, "formation_energy_eV_per_atom": -3.109, "band_gap_eV": 3.86, "least_direct_gap_eV": 3.86, "magnetic_order": "none"}, "notes_on_the_results": {"notes": ["Relaxed Ca₄Al₆WO₁₆: space group I-43m, 27 atoms in the primitive cell, 15.29 Å³ per atom, 3.07 g/cm³", "Neighbours: Ca has 7 O (1 at 2.28, 3 at 2.30 and 3 at 3.06 Å). Al has 4 O at 1.76 Å [AlO₄ tetrahedron, angles 106 to 118°]. W has 4 O at 1.79 Å [WO₄ tetrahedron]. O1 has 1 W at 1.79 Å and 1 Ca at 2.28 Å. O2 has 2 Al at 1.76 Å (142° apart) and 2 Ca at 2.30 and 3.06 Å. The shortest Ca–Al distance is 3.32 Å and Al–Al 3.32 Å.", "Formation energy: −3.109 eV per atom, from fcc Ca (space group Fm-3m), fcc Al (space group Fm-3m), bcc W (space group Im-3m) and O₂ molecules.", "Magnetism: no moments survive from a start with parallel spins.", "Band gap (vdW-DF3-opt2): 3.86 eV, direct, at Γ."]}, "run_times": {"this_calculation": ["The learned potential PET-MAD, first guess at the structure, which DFT may not use (27 atoms): 17 s on 4 vCPUs (AMD EPYC).", "VASP, vdW-DF3-opt2 single point, 2 runs (27 atoms): 97 s (4×4×4 k-mesh) and 2.2 min (3×3×3 k-mesh, spin-polarised, light settings) on 32 vCPUs (AMD EPYC).", "The learned potential PET-OMat, finite-difference Hessian to precondition DFT's relaxation (27 atoms): 12 s on 4 vCPUs (AMD EPYC).", "VASP, vdW-DF3-opt2 relaxation (27 atoms, 3×3×3 k-mesh, 5 steps): 2.7 min on 32 vCPUs (AMD EPYC).", "VASP, vdW-DF3-opt2 single point with band energies (27 atoms, 3×3×3 k-mesh, bands at 24 k-points): 5.9 min on 32 vCPUs (AMD EPYC).", "Together these used 6.6 vCPU-hours."]}}